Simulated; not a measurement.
{"formula": "Ba2PdZn3Sn4", "space_group": "P-4m2", "property": "Mössbauer parameters", "of": {"nucleus": "119Sn"}, "method": {"name": "r²SCAN", "program": "dft", "known_error": "In our tests its isomer shifts missed 27 measured ones by 0.12 mm/s on average, and its splittings were typically a quarter off, and too large for tin(II)."}, "notes": ["The parameters are for atoms at rest. Velocities are for the γ ray of 23.87 keV. The splitting has the sign of eQVzz, for the excited level's tabulated quadrupole moment Q of −132 mb (Stone, IAEA, INDC(NDS)-0833, 2021). A site's number counts its element's sites in the structure's order.", "The isomer shift is against CaSnO₃ or SnO₂, from the density at the nucleus by a straight line that is fitted to the measured shifts of 27 sites. How well it ranks similar crystals hasn't been tested.", "Spin–orbit coupling is left out, which can move the gradients at and beside Sn. In our tests it moved some heavy elements' by next to nothing, and Bi's in Bi₂Se₃ by over half."], "structure": {"cell": {"a": 4.755, "c": 11.207}, "sites": [["Ba", "2g", 0, 0.5, 0.2427], ["Pd", "1a", 0, 0, 0], ["Zn", "1b", 0.5, 0.5, 0], ["Zn", "2g", 0, 0.5, 0.6371], ["Sn", "1c", 0.5, 0.5, 0.5], ["Sn", "1d", 0, 0, 0.5], ["Sn", "2g", 0, 0.5, 0.8799]], "relaxed_in": "r²SCAN", "starting_structure": "a calculated one from the Alexandria database"}, "values": {"sites": {"Sn1": {"isomer_shift_mm_per_s": 2.29, "quadrupole_splitting_mm_per_s": 1.67, "Vzz_1e21_V_per_m2": -20.1, "asymmetry": 0, "Vzz_axis": "along c"}, "Sn2": {"isomer_shift_mm_per_s": 2.31, "quadrupole_splitting_mm_per_s": 1.47, "Vzz_1e21_V_per_m2": -17.7, "asymmetry": 0, "Vzz_axis": "along c"}, "Sn3": {"isomer_shift_mm_per_s": 1.86, "quadrupole_splitting_mm_per_s": -0.33, "Vzz_1e21_V_per_m2": 4.0, "asymmetry": 0.25, "Vzz_axis": "along c (towards a neighbouring Zn)"}}, "mean_isomer_shift_mm_per_s": 2.08}, "ground_state": {"method": "r²SCAN", "program": "dft", "energy_above_hull_meV_per_atom": 51, "magnetic_order": "none"}, "notes_on_the_results": {"notes": ["By Löwdin's projections, Sn1's valence shell holds 1.60 s and 3.07 p electrons, of which the p orbital along the axis of Vzz holds 1.22 electrons, and the two across it 0.92 each on average; Sn2's valence shell holds 1.61 s and 3.05 p electrons, of which the p orbital along the axis of Vzz holds 1.19 electrons, and the two across it 0.93 each on average; Sn3's valence shell holds 1.48 s and 3.25 p electrons, of which the p orbital along the axis of Vzz holds 1.09 electrons, and the two across it 1.08 each on average. These counts move charge from anions to cations, so they compare only between sites with like neighbours, and to about 0.03 electron. In our tests such counts followed large changes of a gradient, but not always those of about 10%. In a few test crystals an s electron was worth about +3.6 mm/s of shift, and a p electron −0.4."]}, "run_times": {"this_property": ["r²SCAN single point with electric field gradients (10 atoms, 1,568 k-points): 30 s on 16 vCPUs (AMD EPYC).", "r²SCAN single point with electric field gradients (10 atoms, 726 k-points): 53 s on 4 vCPUs (AMD EPYC).", "r²SCAN single point (10 atoms, 384 k-points): 31 s on 4 vCPUs (AMD EPYC).", "Together these used 14 vCPU-minutes."]}}